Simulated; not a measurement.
{"formula": "Rb2NiP2", "space_group": "Cmcm", "property": "electric field gradients and quadrupole couplings", "method": {"name": "r²SCAN+rVV10", "program": "our DFT code", "known_error": "In our tests on 74 crystals, 83 quadrupole couplings of various elements lay typically 10% from the measured ones, and within 25% four times in five, though small ones can be far off."}, "notes": ["The gradients are for atoms at rest. Vzz is the tensor's principal value of largest size. A coupling is the size of eQVzz/h, for the isotope's tabulated quadrupole moment Q (Stone, IAEA, INDC(NDS)-0833, 2021). A site's number counts its element's sites in the structure's order.", "The gradient at Ni is less sure than the known error says. In our repeats of gradients over 0.3 × 10²¹ V/m² that passed our other checks, our DFT code's and VASP's sizes differed by over a quarter at 17 of 48 sites of Ni and 12 of 44 of Ir, against 4% of all others."], "caution": "Some of these results are doubtful; see the notes after them.", "values": {"sites": {"Rb1": {"Vzz_1e21_V_per_m2": 4.18, "asymmetry": 0.89, "Vzz_axis": "along a", "isotope": "87Rb", "quadrupole_coupling_size_MHz": 13.5, "highest_NQR_line_MHz": 7.58}, "Rb2": {"Vzz_1e21_V_per_m2": 4.92, "asymmetry": 0.84, "Vzz_axis": "along b", "isotope": "87Rb", "quadrupole_coupling_size_MHz": 15.9, "highest_NQR_line_MHz": 8.82}, "Ni": {"Vzz_1e21_V_per_m2": -3.98, "asymmetry": 0.28, "isotope": "61Ni", "quadrupole_coupling_size_MHz": 15.6, "highest_NQR_line_MHz": 7.89}, "P": {"Vzz_1e21_V_per_m2": 6.21, "asymmetry": 0.18}}}, "structure": {"cell": {"a": 6.61, "b": 13.91, "c": 5.695}, "sites": [["Rb", "4c", 0, 0.2131, 0.25], ["Rb", "4c", 0, 0.5896, 0.25], ["Ni", "4a", 0, 0, 0], ["P", "8g", 0.1646, 0.9042, 0.25]], "relaxed_in": "r²SCAN+rVV10", "starting_structure": "a calculated one from the Materials Project"}, "ground_state": {"method": "r²SCAN+rVV10", "program": "our DFT code", "energy_above_hull_meV_per_atom": 0, "magnetic_order": "none"}, "notes_on_the_results": {"notes": ["Where the asymmetry is near 1, Vzz's sign and axis say little.", "The remaining notes are on the crystal's structure and ground state.", "At its size, the gap in r²SCAN+rVV10 is typically 20 to 40% too narrow, by our tests, and can be under half the real one."]}, "run_times": {"this_property": ["Our DFT code, r²SCAN+rVV10 single point with electric field gradients (10 atoms, 160 k-points): 24 s on 4 vCPUs (Intel Xeon)."]}}